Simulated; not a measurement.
{"series": "One C atom in each repeat of the asymmetric 35.4° boundary (1 -4 1)/(-11 -4 5) (Σ27) of W (bcc)", "what_changes": "its site, of which the three lowest are chosen and the rest sampled", "about": "These values are gathered from the members' own records, and the series may have further members that aren't given here. A pair of members is compared in the methods that have both. The methods disagree on it if two put it in opposite orders, each by more than any stated margin, and it's otherwise too close to tell if one is within that margin. Signs are counted likewise. A percentage is null where the mean size is within the margin. Agreement between methods doesn't show that they're right.", "quantities": [{"quantity": "the added specific resistance at 300 K, in fΩ m²", "methods_and_checks": ["Plane-wave DFT, of one flat boundary in a small repeat, which r²SCAN relaxed from learned potentials' proposals. Clean, it has about 1.4 fΩ m² in r²SCAN. A resistance is from the Landauer transmission, and leaves out the perfect crystals' ballistic one. We found no usable measurement of what a known amount of an impurity adds to a boundary's resistance. On elemental metals' clean boundaries this method missed its lab check, as in earlier studies, since real polycrystals resisted up to several times as much. These energies haven't been compared with measurements."], "members": [{"member": "number 1 of a learned potential's 77 sites", "note": "The host has changed its form, which the added resistance includes. With the guests taken out again, r²SCAN relaxes it to 0.03 eV a repeat above the clean form, where it has 1.46 fΩ m² against the clean form's 1.45.", "r²SCAN": 0.087, "PBEsol": 0.068, "LAK": 0.075}, {"member": "number 2 of a learned potential's 77 sites", "r²SCAN": 0.139, "PBEsol": 0.109, "LAK": 0.181}, {"member": "number 3 of a learned potential's 77 sites", "note": "The host has changed its form, which the added resistance includes. With the guests taken out again, r²SCAN relaxes it to 0.03 eV a repeat above the clean form, where it has 1.46 fΩ m² against the clean form's 1.45.", "r²SCAN": 0.074, "PBEsol": 0.061, "LAK": 0.09}, {"member": "number 11 of a learned potential's 77 sites", "r²SCAN": 0.102, "PBEsol": 0.082, "LAK": 0.113}, {"member": "number 26 of a learned potential's 77 sites", "r²SCAN": 0.098, "PBEsol": 0.082, "LAK": 0.093}, {"member": "number 41 of a learned potential's 77 sites", "r²SCAN": 0.109, "PBEsol": 0.087, "LAK": 0.134}, {"member": "number 55 of a learned potential's 77 sites", "note": "Atoms in the middle between the two boundaries lie up to 0.2 Å from the crystal's sites, so the junction is strained where it meets the perfect crystals, and a longer cell may give other values.", "r²SCAN": 0.057, "PBEsol": 0.061, "LAK": 0.031}, {"member": "number 70 of a learned potential's 77 sites", "r²SCAN": 0.048, "PBEsol": 0.034, "LAK": 0.056}], "agreement": {"margin": 0.02, "all methods": {"on_each_member's_sign": {"agree": 8, "disagree": 0}, "on_each_pair's_order": {"agree": 16, "disagree": 1, "too_close_to_tell": 11}}, "PBEsol against r²SCAN": {"on_each_member's_sign": {"agree": 8, "disagree": 0}, "on_each_pair's_order": {"agree": 18, "disagree": 0, "too_close_to_tell": 10}, "mean_difference": -0.0163, "mean_absolute_difference_as_percent_of_the_mean_size": 19.3, "mean_absolute_difference_in_changes_between_members_as_percent_of_their_mean_size": 30.6}, "LAK against r²SCAN": {"on_each_member's_sign": {"agree": 8, "disagree": 0}, "on_each_pair's_order": {"agree": 18, "disagree": 0, "too_close_to_tell": 10}, "mean_difference": 0.00737, "mean_absolute_difference_as_percent_of_the_mean_size": 20.3, "mean_absolute_difference_in_changes_between_members_as_percent_of_their_mean_size": 73.3}}}, {"quantity": "the segregation energy from the bulk, in eV for each guest, which favours the boundary if negative", "methods_and_checks": ["Plane-wave DFT, of one flat boundary in a small repeat, which r²SCAN relaxed from learned potentials' proposals. Clean, it has about 1.4 fΩ m² in r²SCAN. A resistance is from the Landauer transmission, and leaves out the perfect crystals' ballistic one. We found no usable measurement of what a known amount of an impurity adds to a boundary's resistance. On elemental metals' clean boundaries this method missed its lab check, as in earlier studies, since real polycrystals resisted up to several times as much. These energies haven't been compared with measurements."], "members": [{"member": "number 1 of a learned potential's 77 sites", "note": "The host has changed its form, which the added resistance includes. With the guests taken out again, r²SCAN relaxes it to 0.03 eV a repeat above the clean form, where it has 1.46 fΩ m² against the clean form's 1.45.", "r²SCAN": -3.43, "PBEsol": -3.3, "RPBE": -3.04}, {"member": "number 2 of a learned potential's 77 sites", "r²SCAN": -2.45, "PBEsol": -2.45, "RPBE": -2.26}, {"member": "number 3 of a learned potential's 77 sites", "note": "The host has changed its form, which the added resistance includes. With the guests taken out again, r²SCAN relaxes it to 0.03 eV a repeat above the clean form, where it has 1.46 fΩ m² against the clean form's 1.45.", "r²SCAN": -2.79, "PBEsol": -2.68, "RPBE": -2.46}, {"member": "number 11 of a learned potential's 77 sites", "r²SCAN": -2.4, "PBEsol": -2.38, "RPBE": -2.25}, {"member": "number 26 of a learned potential's 77 sites", "r²SCAN": -1.78, "PBEsol": -1.72, "RPBE": -1.64}, {"member": "number 41 of a learned potential's 77 sites", "r²SCAN": -0.96, "PBEsol": -0.99, "RPBE": -0.93}, {"member": "number 55 of a learned potential's 77 sites", "note": "Atoms in the middle between the two boundaries lie up to 0.2 Å from the crystal's sites, so the junction is strained where it meets the perfect crystals, and a longer cell may give other values.", "r²SCAN": -0.76, "PBEsol": -0.82, "RPBE": -0.78}, {"member": "number 70 of a learned potential's 77 sites", "r²SCAN": -0.25, "PBEsol": -0.22, "RPBE": -0.22}], "agreement": {"margin": 0.1, "all methods": {"on_each_member's_sign": {"agree": 8, "disagree": 0}, "on_each_pair's_order": {"agree": 27, "disagree": 0, "too_close_to_tell": 1}}, "PBEsol against r²SCAN": {"on_each_member's_sign": {"agree": 8, "disagree": 0}, "on_each_pair's_order": {"agree": 27, "disagree": 0, "too_close_to_tell": 1}, "mean_difference": 0.0325, "mean_absolute_difference_as_percent_of_the_mean_size": 3.0, "mean_absolute_difference_in_changes_between_members_as_percent_of_their_mean_size": 5.9}, "RPBE against r²SCAN": {"on_each_member's_sign": {"agree": 8, "disagree": 0}, "on_each_pair's_order": {"agree": 27, "disagree": 0, "too_close_to_tell": 1}, "mean_difference": 0.155, "mean_absolute_difference_as_percent_of_the_mean_size": 8.6, "mean_absolute_difference_in_changes_between_members_as_percent_of_their_mean_size": 13.0}}}]}